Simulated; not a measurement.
{"series": "The residual resistivity of Al (fcc) with Zn on sites of Al", "what_changes": "their number", "about": "These values are gathered from the members' own records, and the series may have further members that aren't given here. A pair of members is compared in the methods that have both. The methods disagree on it if two put it in opposite orders, each by more than any stated margin, and it's otherwise too close to tell if one is within that margin. Signs are counted likewise. A percentage is null where the mean size is within the margin. Agreement between methods doesn't show that they're right.", "quantities": [{"quantity": "the residual resistivity, in µΩ·cm", "methods_and_checks": ["The Kubo–Greenwood formula on plane-wave DFT in VASP, with our own extrapolation from an added scattering rate η to none, in three random supercells of about 200 sites, with their atoms at rest after relaxations by a learned potential and then PBEsol. The cells' scatter leaves a value unsure by several per cent or more, in all the methods alike, so close members' order is unsure. We didn't calculate whether a crystal would hold so much disorder. We compared about 680 of our results with about 3 defects for each 100 sites, in PBEsol, with the dilute limit by another method and program, which they needn't match exactly. In hosts with ample carriers, about 530 defects with no spin gave a median of 0.99 times that limit, with four fifths between 0.78 and 1.22 times, and all between 0.3 and 2.5. Another 70 weak scatterers, whose limit is under 5 µΩ·cm, gave 0.8 to 2.3 times, and 34 that were run with spin 0.2 to 1.9. In semimetals and other hosts with few carriers, 46 gave 0.1 to 3.3 times. That leaves out the cases that we call unresolved and ten whose guests lay in another place, and no larger amount was compared. The functionals share these errors, so their spread is no bound on them. This method narrowly passed its lab check on crystals. r²SCAN (or PBEsol, for three with moments) was off by a factor of 1.32 on average, where our limit for passing is 1.35, against the measured residual resistivities of 21 crystals with 2 to 26% of vacancies or solutes. It gave 0.6 to 1.3 times the measured value, but 3.5 times for one nitride whose perfect crystal is unstable. It put in the right order all ten pairs that differ only in amount, and whose measured values differ by over 20%. None had interstitials or exchanged atoms, and none was of NiAl, TiN, Ru, Mo, Rh or Ir."], "members": [{"member": "5.8 for each 100 of all its sites", "note": "In PBEsol and LDA a higher range of η moves the value by over 20%.", "r²SCAN": 1.2, "PBEsol": 1.2, "LDA": 1.1}, {"member": "12.0 for each 100 of all its sites", "r²SCAN": 2.0, "PBEsol": 1.9, "LDA": 1.9}, {"member": "25.0 for each 100 of all its sites", "r²SCAN": 3.9, "PBEsol": 3.4, "LDA": 3.3}], "agreement": {"margin": 2.0, "all methods": {"on_each_member's_sign": {"agree": 1, "disagree": 0, "too_close_to_tell": 2}, "on_each_pair's_order": {"agree": 1, "disagree": 0, "too_close_to_tell": 2}}, "PBEsol against r²SCAN": {"on_each_member's_sign": {"agree": 1, "disagree": 0, "too_close_to_tell": 2}, "on_each_pair's_order": {"agree": 1, "disagree": 0, "too_close_to_tell": 2}, "mean_difference": -0.2, "mean_absolute_difference_as_percent_of_the_mean_size": 8.5, "mean_absolute_difference_in_changes_between_members_as_percent_of_their_mean_size": null}, "LDA against r²SCAN": {"on_each_member's_sign": {"agree": 1, "disagree": 0, "too_close_to_tell": 2}, "on_each_pair's_order": {"agree": 1, "disagree": 0, "too_close_to_tell": 2}, "mean_difference": -0.267, "mean_absolute_difference_as_percent_of_the_mean_size": 11.3, "mean_absolute_difference_in_changes_between_members_as_percent_of_their_mean_size": null}}}]}